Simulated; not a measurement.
{"formula": "Ba2SnO4", "space_group": "I4/mmm", "property": "point defect", "of": {"defect": "interstitial O"}, "method": {"name": "HSE06 supercell at one k-point, with the atoms held where r²SCAN left them after a search in PBEsol, and corrected for its size", "program": "VASP 6.6.1, with our DFT code for the band gap and the permittivities, and pydefect 0.10.1 for the correction", "known_error": "This sort of defect wasn't checked systematically, but donors' levels deeper than 0.1 eV were 0.3 eV from measured ones on average, and anion vacancies' 0.5 eV."}, "notes": ["Charges from +2 to −2 were calculated, in a supercell of 63 atoms whose images lie 11.1 Å apart. There, at one k-point, VASP relaxed 15 defect structures with PBEsol, and then, with r²SCAN, the best at each charge that the defect held. A relaxation stops, often at its first step in the second functional, once it is predicted to gain under 4 meV more in the first or 8 meV in the second, and that gain is counted. One that runs out of steps may have up to 50 meV left. The size correction (after Kumagai and Oba) uses a static permittivity of 12.9 to 19.6 by axis.", "VASP then ran HSE06 on four of the defect's structures and on the perfect cell, with the atoms held. Those are the states that were stable in r²SCAN or might become so, and the hybrid hasn't tested any other charge. The valence-band top is the perfect cell's highest level, moved by r²SCAN's step from its k-point to the true top, and the gap of 4.4 eV is HSE06's by our DFT code. These values leave out spin–orbit coupling, which hardly changes the ground state's gap.", "Each charge's spin was chosen in PBEsol, at a k-point that splits degenerate levels, so a higher one may be the true one. Only a few of its possible places were calculated, so a lower one may have been missed. Only the nearest neighbours are listed, so longer bonds may be left out.", "The remaining notes are on the crystal's structure and ground state.", "The gap in r²SCAN is typically 20 to 30% too narrow, by our tests."], "caution": "Some of these results are doubtful; see the notes after them.", "structure": {"cell": {"a": 4.159, "c": 13.311}, "sites": [["Ba", "4e", 0, 0, 0.3538], ["Sn", "2a", 0, 0, 0], ["O", "4c", 0, 0.5, 0], ["O", "4e", 0, 0, 0.1552]], "relaxed_in": "r²SCAN", "starting_structure": "a measured one from the Crystallography Open Database"}, "values": {"host_band_gap_eV": 4.37, "stable_charges": [1, 0, -2], "transition_levels": [{"charges": "+1/0", "above_valence_band_eV": 0.8, "below_conduction_band_eV": 3.57}, {"charges": "0/-2", "above_valence_band_eV": 2.82, "below_conduction_band_eV": 1.56}]}, "ground_state": {"method": "r²SCAN", "program": "our DFT code", "energy_above_hull_meV_per_atom": 0, "magnetic_order": "none"}, "notes_on_the_results": {"notes": ["As the Fermi level rises through the gap, the defect's charge goes from +1 to 0, then −2. (+1/0) lies 0.80 eV above the valence-band top and 3.57 eV below the conduction-band bottom. (0/−2) lies 2.82 eV above the valence-band top and 1.56 eV below the conduction-band bottom. It takes more than one electron at once (negative U), and there the charge −1 lies 0.24 eV higher.", "Counting from the valence-band top, the study from r²SCAN's energies, in the same gap, has (+1/0) at 0.94 eV; (0/−2) at 2.74 eV.", "At a charge of −2, it has 4 Ba at 2.42 Å and 4 O at 2.80 Å. At a charge of 0, it has 1 O at 1.49 Å. At a charge of +1, with one unpaired electron and 86% of the atoms' spin on two O, it has 1 O at 1.36 Å.", "At a charge of +1, HSE06 leaves a force of 1.7 eV/Å, net of any in the perfect cell, on an atom, so that state might gain up to some tenths of an eV by relaxing.", "HSE06 often makes so wide a gap too narrow, by a few tenths of an eV or, in the widest, by over 2 eV, so levels may lie further from one edge or both than is given, and one just inside the true gap may be missed."]}, "run_times": {"this_property": ["Our DFT code, r²SCAN single point (7 atoms, 72 k-points): 4 s on 4 vCPUs (Intel Xeon).", "Our DFT code, HSE06 single point with band energies (7 atoms, 75 k-points, bands at 4 k-points): 42 s on 16 vCPUs (Intel Xeon).", "Our DFT code, r²SCAN single point with band energies (7 atoms, 147 k-points, bands at 4 k-points): 4 s on 4 vCPUs (Intel Xeon).", "Our DFT code, r²SCAN DFPT Γ-point phonons, permittivity and Born charges with their ground state (7 atoms, 72 k-points, 72-point k-mesh for the field's response in a reduced basis): 4.4 min on 4 vCPUs (Intel Xeon).", "pydefect, finite-size charge corrections, 17 runs: 2 to 3 s each on 4 vCPUs, summing to 37 s.", "Its runs, timed or not, include those on the perfect crystal, and the semilocal search for the defect's structures."]}}